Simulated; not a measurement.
{"formula": "Ba2Pt3AuZn4", "space_group": "P-4m2", "property": "Mössbauer parameters", "of": {"nucleus": "197Au"}, "method": {"name": "r²SCAN", "program": "dft", "known_error": "Those of linear gold(I) were 11 to 38% too small, and those of square-planar gold(III) up to 1.9 mm/s off, most of all where the measured one is near zero."}, "notes": ["Spin–orbit coupling is left out, which can move the gradients at and beside Pt and Au. In our tests it moved some heavy elements' by next to nothing, and Bi's in Bi₂Se₃ by over half.", "The line was fitted to shifts from −1.47 to +2.45 mm/s, so one outside that range may be further off."], "structure": {"cell": {"a": 4.559, "c": 10.194}, "sites": [["Ba", "2g", 0, 0.5, 0.248], ["Pt", "1a", 0, 0, 0], ["Pt", "2g", 0, 0.5, 0.6221], ["Au", "1b", 0.5, 0.5, 0], ["Zn", "1c", 0.5, 0.5, 0.5], ["Zn", "1d", 0, 0, 0.5], ["Zn", "2g", 0, 0.5, 0.8751]], "relaxed_in": "r²SCAN", "starting_structure": "a calculated one from the Alexandria database"}, "values": {"sites": {"Au": {"isomer_shift_mm_per_s": null, "quadrupole_splitting_mm_per_s": 3.04, "Vzz_1e21_V_per_m2": 28.6, "asymmetry": 0, "Vzz_axis": "along c"}}}, "ground_state": {"method": "r²SCAN", "program": "dft", "energy_above_hull_meV_per_atom": 40, "magnetic_order": "none"}, "notes_on_the_results": {"notes": ["The parameters are for atoms at rest. Velocities are for the γ ray of 77.3 keV. The splitting has the sign of eQVzz, for the ground level's tabulated quadrupole moment Q of +547 mb (Stone, IAEA, INDC(NDS)-0833, 2021).", "At Au the isomer shift comes out as +4.81 mm/s.", "By Löwdin's projections in the DFT code, Au's d orbitals hold 9.76 electrons, and dxy + dx²−y² − (dxz + dyz)/2 − dz² is 0.00, with z along the axis of Vzz. These counts move charge from anions to cations, so they compare only between sites with like neighbours, and to about 0.03 electron. A positive imbalance makes Vzz more positive, but uneven p orbitals, which aren't counted, often outweigh it.", "The isomer shift is against a source in Pt, from the density at the nucleus by a straight line that is fitted to the measured shifts of 12 sites. It misses those by nearly a fifth of their range, so the shift isn't given as a value."]}, "run_times": {"this_property": ["r²SCAN single point with electric field gradients (10 atoms, 1,960 k-points): 2.8 min on 4 vCPUs (Intel Xeon).", "r²SCAN single point with electric field gradients on a coarser k-mesh as a check (10 atoms, 968 k-points): 39 s on 4 vCPUs (Intel Xeon).", "r²SCAN single point (10 atoms, 432 k-points): 49 s on 4 vCPUs (AMD EPYC).", "Together these used 17 vCPU-minutes."]}}